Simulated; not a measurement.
{"formula": "BaZn2Si2O7", "space_group": "Cmcm", "property": "orbital make-up of the electronic states", "method": {"name": "r²SCAN, with Löwdin's projections of the states", "program": "our DFT code", "known_error": "In our tests on 61 crystals, our DFT code and VASP agreed within 0.05 eV on a centre and 1 point on a share nine times in ten, but another choice of orbitals often changes a share by 10 to 60% of itself, and typically moves a centre by 0.1 eV, or by 0.3 for an early metal's d and 0.7 for a metal's p."}, "notes": ["Our DFT code projects the states on free atoms' orbitals, made orthogonal by Löwdin's method, and our own script averages over energy, so counts and shares are approximate.", "A shell's centre is the mean energy of the middle 80% of its filled states, over all its element's atoms, and its marks are the means around their 10% and 90% points. Its count includes its share of the bonds, so a formally empty shell has one too.", "What a shell has below the lowest energy that is counted, as in the 2s bands of N, O and F, is left out, so its count can be short.", "In our tests against measurement (in arXiv:1505.05245 and arXiv:2007.11150), r²SCAN put the d states of Zn and Cd 1.6 to 3.2 eV too high.", "Energies are from the valence-band top, and states are counted down to −12 eV, or −17 for Ba 5p and Zn 3d. A shell may have gaps between its marks, so its centre is a mean and needn't be a level. Weight in a distant band can pull a mark far out, and the centre too.", "The shares of the highest filled and the lowest empty state are means over any states that are degenerate with them. Those within 0.3 eV can differ, since a flatter band nearby can outweigh that state.", "The empty d shell of Ba is projected on for the shares, and not for the counts.", "The d shell of Ba is wide enough to take in part of the neighbours' states, so its weight in the filled states can be too high.", "These states are calculated without spin–orbit coupling, which would split Ba 5p.", "The remaining notes are on the crystal's structure and ground state.", "The gap in r²SCAN is typically 20 to 30% too narrow, by our tests."], "caution": "Some of these results are doubtful; see the notes after them.", "structure": {"cell": {"a": 12.96, "b": 7.838, "c": 6.625}, "sites": [["Ba", "4c", 0, 0.2335, 0.25], ["Zn", "8e", 0.2747, 0, 0], ["Si", "8g", 0.1187, 0.7962, 0.25], ["O", "4c", 0, 0.8811, 0.25], ["O", "8g", 0.1929, 0.9663, 0.25], ["O", "16h", 0.1317, 0.3104, 0.5445]], "relaxed_in": "r²SCAN", "starting_structure": "a calculated one from the Materials Project"}, "values": {"filled_shells": {"Ba 5p": {"electrons_per_atom": 5.9, "centre_eV": -10.51, "lower_mark_eV": -10.6, "upper_mark_eV": -9.5}, "Zn 3d": {"electrons_per_atom": 9.9, "centre_eV": -3.89, "lower_mark_eV": -5.2, "upper_mark_eV": -1.6}, "Si 3p": {"electrons_per_atom": 0.9, "centre_eV": -4.16, "lower_mark_eV": -6.4, "upper_mark_eV": -1.6}, "O 2p": {"electrons_per_atom": 5.3, "centre_eV": -2.68, "lower_mark_eV": -5.8, "upper_mark_eV": -0.6}}, "shares_within_0.3_eV_of_the_valence_band_top_percent": {"O 2p": 84, "Zn 3d": 13, "Ba 5d": 1, "the rest": 2}, "shares_within_0.3_eV_of_the_conduction_band_bottom_percent": {"O 2p": 4, "Ba 5d": 1, "the rest": 94}, "shares_of_the_highest_filled_state_percent": {"O 2p": 84, "Zn 3d": 14, "the rest": 2}, "shares_of_the_lowest_empty_state_percent": {"O 2p": 2, "Ba 5d": 1, "the rest": 97}}, "ground_state": {"method": "r²SCAN", "program": "our DFT code", "energy_above_hull_meV_per_atom": 0, "magnetic_order": "none"}, "notes_on_the_results": {"notes": ["The highest energy at which Ba 5p holds most of the states is −10.36 eV, and the next band begins 2.40 eV above that.", "The rest of the states lies in shells that aren't named, such as most elements' outer s, or in no orbital, as between the atoms. At the conduction-band bottom it is so large that the named shells are a poor description. Most metals' empty p shells aren't projected on, so their neighbours' counts and shares take in part of that weight.", "The remaining notes are on the crystal's structure and ground state.", "The crystal's relaxation began in space group Cmc2_1 with 24 atoms in the primitive cell, and ended within 0.03 Å of the higher symmetry of space group Cmcm."]}, "run_times": {"this_property": ["Our DFT code, r²SCAN single point with density of states, 2 runs (24 atoms, 4×4×4 k-mesh, 9×9×9 k-mesh for the density of states): 54 s to 2.2 min each on 16 vCPUs.", "Of these, the runs added for the analysis of the shells used 14 vCPU-minutes.", "Of these, the runs added for the analysis of the band edges used 35 vCPU-minutes."]}}